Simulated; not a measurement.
{"formula": "Li3Sr2YbBiSb2", "space_group": "Amm2", "property": "Mössbauer parameters", "of": {"nucleus": "121Sb"}, "method": {"name": "r²SCAN+rVV10", "program": "dft", "known_error": "In our tests its isomer shifts missed 16 measured ones by 0.5 mm/s on average, and its quadrupole couplings missed 83 measured ones of various elements, three of them Sb's, by 10% in the median."}, "notes": ["The parameters are for atoms at rest. Velocities are for the γ ray of 37.13 keV. The coupling is eQVzz, for the ground level's tabulated quadrupole moment Q of −543 mb (Stone, IAEA, INDC(NDS)-0833, 2021).", "The isomer shift is against InSb, from the density at the nucleus by a straight line that is fitted to the measured shifts of 16 sites. In our tests that line put InSb itself at +0.47 mm/s, and not at zero. How well it ranks similar crystals hasn't been tested.", "Spin–orbit coupling is left out, which can move the gradients at and beside Yb, Bi and Sb. In our tests it moved some heavy elements' by next to nothing, and Bi's in Bi₂Se₃ by over half.", "The remaining notes are on the crystal's structure and ground state.", "r²SCAN binds trivalent Yb too weakly, by about 0.6 eV for each Yb atom beyond its usual error, and divalent YbCl₂ by 0.4, in our tests against measurement.", "r²SCAN puts ytterbium's filled 4f states too high, so the real gap may be much wider than r²SCAN's."], "values": {"sites": {"Sb": {"isomer_shift_mm_per_s": 1.61, "quadrupole_coupling_mm_per_s": 1.99, "Vzz_1e21_V_per_m2": -4.55, "asymmetry": 0.22, "Vzz_axis": "along a"}}}, "structure": {"cell": {"a": 4.684, "b": 13.276, "c": 7.831}, "sites": [["Li", "2a", 0, 0, 0], ["Li", "4d", 0, 0.1177, 0.3652], ["Sr", "4e", 0.5, 0.2155, 0.024], ["Yb", "2b", 0.5, 0, 0.6635], ["Bi", "2b", 0.5, 0, 0.2535], ["Sb", "4d", 0, 0.1591, 0.7387]], "relaxed_in": "r²SCAN+rVV10", "starting_structure": "a calculated one from the Open Quantum Materials Database"}, "ground_state": {"method": "r²SCAN+rVV10", "program": "dft", "energy_above_hull_meV_per_atom": 27, "magnetic_order": "none"}, "notes_on_the_results": {"notes": ["By Löwdin's projections, Sb's valence shell holds 1.44 s and 4.14 p electrons, of which the p orbital along the axis of Vzz holds 1.37 electrons, and the two across it 1.39 each on average. These counts move charge from anions to cations, so they compare only between sites with like neighbours, and to about 0.03 electron. In our tests an imbalance of under 0.2 electron followed the gradient poorly. In a few test crystals an s electron was worth about −19 mm/s of shift, and a p electron +1.", "The remaining notes are on the crystal's structure and ground state.", "Spin–orbit coupling takes the ground state's density of states at the Fermi level from 0.00 to 0.29 per eV per atom."]}, "run_times": {"this_property": ["r²SCAN+rVV10 single point with electric field gradients, 2 runs (9 atoms): 41 s (768 k-points) and 83 s (1,664 k-points) on 16 vCPUs (Intel Xeon).", "r²SCAN+rVV10 single point (9 atoms, 360 k-points): 26 s on 16 vCPUs (Intel Xeon).", "Together these used 40 vCPU-minutes."]}}